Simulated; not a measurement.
{"formula": "As2Te3", "space_group": "P2_1/m", "property": "spin–orbit splittings at the band edges", "method": {"name": "r²SCAN with spin–orbit coupling", "program": "dft", "known_error": "In our tests on 11 semiconductors with no atom heavier than tellurium, r²SCAN's split-off energies were typically 5% under the measured ones (in Carrier and Wei, arXiv:cond-mat/0403409), while its gaps are usually too narrow, and its spin splittings have had only one test against measurement (Sakano et al., arXiv:1205.3005)."}, "notes": ["The bands, and so the gap, were made self-consistent with spin–orbit coupling, with no atom moved.", "The crystal has an inversion, which with time reversal keeps every level twofold, so no band's spins are split.", "Coordinates of k are in the reciprocal axes of the conventional cell.", "The remaining notes are on the crystal's structure and ground state.", "A real form can lie above another if it is made at high pressure or temperature. DFT can also misrank two forms, as r²SCAN puts rutile above anatase, and hcp Co above bcc.", "With spin–orbit coupling a gap in r²SCAN+rVV10 is usually too narrow, so it needn't be nearer the real one than the gap without."], "caution": "The crystal's structure or ground state is in some doubt; see the notes after the results.", "structure": {"cell": {"a": 7.008, "b": 16.234, "c": 10.328, "beta": 103.06}, "sites": [["As", "2e", 0.386, 0.25, 0.2093], ["As", "2e", 0.6016, 0.25, 0.8171], ["As", "4f", 0.1007, 0.1293, 0.821], ["As", "4f", 0.1053, 0.6209, 0.8076], ["As", "4f", 0.4005, 0.5091, 0.177], ["Te", "2a", 0, 0, 0], ["Te", "2e", 0.208, 0.25, 0.6577], ["Te", "2e", 0.7707, 0.25, 0.3475], ["Te", "2e", 0.9923, 0.25, 0.9927], ["Te", "4f", 0.2181, 0.0007, 0.6581], ["Te", "4f", 0.2716, 0.1243, 0.3479], ["Te", "4f", 0.2895, 0.6249, 0.342], ["Te", "4f", 0.4941, 0.1256, 0.993]], "relaxed_in": "r²SCAN+rVV10", "starting_structure": "a calculated one from the Materials Project"}, "values": {"r²SCAN_gap_without_the_coupling_eV": 0.41, "r²SCAN_gap_with_the_coupling_eV": 0.28, "valence_top_at": "near k = (0.14, 0.5, −0.45)", "conduction_bottom_at": "Γ", "valence_spin_splitting_meV": 0, "valence_spin_splitting_coefficient_α_eV_Å": 0, "conduction_spin_splitting_meV": 0, "conduction_spin_splitting_coefficient_α_eV_Å": 0}, "measured": ["Measured on As2Te3 (C2/m): band gap 1.0 eV (298 K).", "Measured on As2Te3 (alpha, monoclinic, C2/m): band gap 0.46 eV.", "Measured on As2Te3 (amorphous): optical gap 0.83 eV (298 K, from (αħω)^1/2 extrapolation)."], "ground_state": {"method": "r²SCAN+rVV10", "program": "dft", "energy_above_hull_meV_per_atom": 16, "magnetic_order": "none"}, "notes_on_the_results": {"notes": ["Without the coupling, neither edge is a threefold level that lies clear of the other bands, so no split-off energy is given.", "The remaining notes are on the crystal's structure and ground state.", "The crystal lies 16 meV per atom above another structure of this formula, a measured one (COD 9017478) in space group C2/m, whose strongest bonds, judged by their lengths, form chains.", "The ground state's band edges weren't searched for again with spin–orbit coupling, so its gap with that may be too wide.", "In r²SCAN+rVV10, a gap as narrow as this crystal's is often half the real one, or less."]}, "run_times": {"this_property": ["r²SCAN single point (40 atoms, 12 k-points): 56 s on 4 vCPUs (Intel Xeon 6975P-C).", "r²SCAN single point (40 atoms, 40 k-points): 37 s on 16 vCPUs (AMD EPYC).", "r²SCAN single point with band energies, 3 runs (40 atoms, 24 k-points): from 5 s (bands at 75 k-points) to 5 s (bands at 94 k-points) on one H100 GPU, summing to 15 s.", "r²SCAN single point with band energies (40 atoms, 24 k-points, bands at 34 k-points): 1.8 min on 4 vCPUs (AMD EPYC 9R45).", "r²SCAN+SOC single point with band energies (40 atoms, 20 k-points, with a search for the band edges over many further k-points): 2.9 min on 16 vCPUs (AMD EPYC).", "Together these used 66 vCPU-minutes and 15 s of an H100."]}}